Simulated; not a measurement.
{"formula": "Sr2Mg3AlSn4", "space_group": "P-4m2", "property": "orbital make-up of the electronic states", "method": {"name": "r²SCAN, with Löwdin's projections of the states", "program": "our DFT code", "known_error": "In our tests on 61 crystals, our DFT code and VASP agreed within 0.05 eV on a centre and 1 point on a share nine times in ten, but another choice of orbitals often changes a share by 10 to 60% of itself, and typically moves a centre by 0.1 eV, or by 0.3 for an early metal's d and 0.7 for a metal's p."}, "notes": ["Our DFT code projects the states on free atoms' orbitals, made orthogonal by Löwdin's method, and our own script averages over energy, so counts and shares are approximate.", "A shell's centre is the mean energy of the middle 80% of its filled states, over all its element's atoms, and its marks are the means around their 10% and 90% points. Its count includes its share of the bonds, so a formally empty shell has one too.", "Energies are from the Fermi level, and states are counted down to −17 eV. A shell may have gaps between its marks, so its centre is a mean and needn't be a level. Weight in a distant band can pull a mark far out, and the centre too.", "Densities of states are of both spins, and are converged to about 5%, except beside narrow peaks and in dips. Those at the Fermi level are averaged over about 0.1 eV, so beside a steep edge they take in its tail.", "The rest of the states lies in shells that aren't named, such as most elements' outer s, or in no orbital, as between the atoms. Most metals' empty p shells aren't projected on, so their neighbours' counts and shares take in part of that weight.", "The empty d shell of Sr is projected on for the shares, and not for the counts.", "The d shell of Sr is wide enough to take in part of the neighbours' states, so its weight at the Fermi level can be too high.", "These states are calculated without spin–orbit coupling, which would split Sn 5p."], "structure": {"cell": {"a": 4.852, "c": 11.707}, "sites": [["Sr", "2g", 0, 0.5, 0.2585], ["Mg", "1a", 0, 0, 0], ["Mg", "2g", 0, 0.5, 0.6313], ["Al", "1b", 0.5, 0.5, 0], ["Sn", "1c", 0.5, 0.5, 0.5], ["Sn", "1d", 0, 0, 0.5], ["Sn", "2g", 0, 0.5, 0.868]], "relaxed_in": "r²SCAN", "starting_structure": "a calculated one from the Alexandria database"}, "values": {"filled_shells": {"Al 3p": {"electrons_per_atom": 2.2, "centre_eV": -3.95, "lower_mark_eV": -8.2, "upper_mark_eV": -1.5}, "Sn 5s": {"electrons_per_atom": 1.6, "centre_eV": -7.61, "lower_mark_eV": -9.3, "upper_mark_eV": -3.3}, "Sn 5p": {"electrons_per_atom": 3.8, "centre_eV": -2.58, "lower_mark_eV": -5.2, "upper_mark_eV": -0.9}}, "states_at_the_fermi_level_per_eV_per_atom": 0.2, "mean_states_per_eV_per_atom_in_ranges_from_the_fermi_level": {"−1.5 to 0 eV": 0.32, "−0.3 to 0 eV": 0.25, "0 to 0.3 eV": 0.18, "0 to 1.5 eV": 0.42}, "shares_at_the_fermi_level_percent": {"Sn 5p": 41, "Sr 4d": 14, "Al 3p": 11, "Sn 5s": 10, "the rest": 24}, "states_at_the_fermi_level_per_eV_per_atom_of_its_element": {"Sr 4d": 0.14, "Al 3p": 0.21, "Sn 5s": 0.05, "Sn 5p": 0.21}}, "ground_state": {"method": "r²SCAN", "program": "our DFT code", "energy_above_hull_meV_per_atom": 58, "magnetic_order": "none"}, "notes_on_the_results": {"notes": ["Within 1.5 eV of the Fermi level the density of states, per eV and atom and averaged over about 0.1 eV, is highest (0.72) at the upper end of that range. Within 1.5 eV of the Fermi level it is lowest (0.13) at −0.40 eV."]}, "run_times": {"this_property": ["Our DFT code, r²SCAN single point with density of states, 2 runs (10 atoms, 192 k-points, 1,176-point k-mesh for the density of states): 31 to 38 s each on 16 vCPUs (AMD EPYC).", "Of these, the runs added for the analysis of the shells (methods run: r²SCAN) used 8.3 vCPU-minutes.", "Of these, the runs added for the analysis of the Fermi level (methods run: r²SCAN) used 10 vCPU-minutes.", "A calculation may also rest on runs that weren't added for it."]}}